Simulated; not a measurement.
{"formula": "Hf3ZrN2", "space_group": "C2/m", "property": "plasma frequency and Fermi velocity", "method": {"name": "r²SCAN", "program": "The DFT code and BoltzTraP2 26.3.1", "known_error": "In our tests on 28 metals, its plasma frequencies missed the measured ones by 13% in the median and were mostly too high, most of all in the magnets Fe and FeSn, at 1.7 and 2.6 times the measured."}, "notes": ["BoltzTraP2 interpolated the bands from 7046 irreducible k-points. The sums over the Fermi surface are at 300 K, without spin–orbit coupling. The plasma frequency is Drude's, unscreened. All electrons are taken to have one mean free path λ, which isn't calculated. Correlations that make electrons heavier are left out."], "values": {"plasma_frequency_eV": 3.36, "rms_fermi_velocity_1e5_m_per_s": 3.05, "resistivity_times_mean_free_path_1e-16_ohm_m2": 14.7, "lowest_plasma_frequency_eV": 2.84, "highest_plasma_frequency_eV": 3.62, "resistivity_times_mean_free_path_along_best_axis_1e-16_ohm_m2": 13.0, "resistivity_times_mean_free_path_along_worst_axis_1e-16_ohm_m2": 19.7}, "structure": {"cell": {"a": 11.806, "b": 3.243, "c": 11.224, "beta": 118.53}, "sites": [["Hf", "4i", 0.1273, 0, 0.4808], ["Hf", "4i", 0.1282, 0, 0.9802], ["Hf", "4i", 0.3719, 0, 0.2697], ["Zr", "4i", 0.3751, 0, 0.772], ["N", "4i", 0.2492, 0, 0.8762], ["N", "4i", 0.2527, 0, 0.3787]], "relaxed_in": "r²SCAN", "starting_structure": "a calculated one from the Alexandria database"}, "ground_state": {"method": "r²SCAN", "program": "dft", "energy_above_hull_meV_per_atom": 9, "magnetic_order": "none"}, "notes_on_the_results": {"notes": ["The plasma frequency is 3.62 eV at 4° from the normal to the bc plane, 3.56 along b and 2.84 at 4° from c, with a root mean square of 3.36. On their own k-mesh, these sums have 0.73 states per eV and atom at the Fermi level.", "The resistivity times λ is 19.7 × 10⁻¹⁶ Ω m² at 5° from c and 13.0 across that direction, with a harmonic mean of 14.7."]}, "run_times": {"this_property": ["r²SCAN single point with band energies, 13 runs (12 atoms, 225 k-points): from 18 s (bands at 125 k-points) to 82 s (bands at 1,762 k-points) on 16 vCPUs (AMD EPYC), summing to 9.4 min.", "BoltzTraP2, band interpolation and Boltzmann transport, 4 runs (12 atoms): from 3 s (6 bands, 125 irreducible k-points) to 23 s (7 bands, 2,245 irreducible k-points) on 4 vCPUs (Intel Xeon), summing to 36 s.", "BoltzTraP2, band interpolation and Boltzmann transport (12 atoms, 7 bands, 7,046 irreducible k-points): 3.5 min on 32 vCPUs (AMD EPYC).", "Together these used 4.4 vCPU-hours."]}}